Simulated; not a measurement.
{"formula": "MgAl2O4", "space_group": "Cmcm", "property": "lattice thermal conductivity", "of": {"temperature_K": 300}, "method": {"name": "the phonons' Boltzmann equation with three-phonon, four-phonon and isotope scattering, and wave-like tunnelling between branches, on forces from r²SCAN", "program": "The DFT code, phono3py 4.13 and FourPhonon 1.3, with our own scripts for the force constants", "known_error": "In our test of r²SCAN near 300 K on 44 crystals that are bonded in three dimensions, it lay typically 13% above single crystals' measured values and 50% above polycrystals', and one in ten was off by a factor of 2."}, "notes": ["The crystal is taken as perfectly ordered, and any mixing of its elements on one kind of site, as in a solid solution, would usually lower the conductivity, and greatly if their masses differ widely.", "The conductivity is a mean over directions, for the perfect lattice as it is at 0 K, whether or not that survives to this temperature.", "The force constants were fitted to the forces in 100 randomly displaced supercells, with Born charges found by perturbation theory with r²SCAN.", "The strongest bonds set the cubic forces' share, which says little of a loosely held atom.", "The carriers' medians are weighted by the heat that each mode carries, and that of the free path needn't be the product of the other two. These medians follow whichever modes still carry the heat, so more scattering can raise them.", "Branches are counted from the lowest at each wavevector.", "The phonons' mesh has 650 wavevectors, and a listed mode's share of the heat is that of all its equivalent wavevectors together. The modes nearest Γ also stand for the longer waves that the mesh misses, so their shares, and those of the lowest frequencies, depend on the mesh.", "Tunnelling between branches is in the conductivity, and is left out of the shares of the heat and of the medians. Tunnelling isn't calculated again for any figure in grains, with one isotope or without four-phonon scattering.", "The grains' walls are taken to scatter every phonon.", "Wavevectors q are in the reciprocal axes of the conventional cell.", "The remaining notes are on the crystal's structure and ground state.", "The gap in r²SCAN is typically 20 to 30% too narrow, by our tests."], "values": {"conductivity_W_per_m_K": 15, "conductivity_by_axis_W_per_m_K": {"a": 19, "b": 14, "c": 12}, "isotopically_pure_conductivity_W_per_m_K": 15, "conductivity_in_100_nm_grains_W_per_m_K": 11, "lattice_thermal_diffusivity_mm2_per_s": 4.6, "isochoric_heat_capacity_MJ_per_m3_K": 3.27, "heat_carriers": {"median_free_path_nm": 19, "median_speed_km_per_s": 5.5, "median_lifetime_ps": 3.2, "percent_of_heat_capacity_that_carries_half_the_heat": 1.4}, "frequency_below_which_heat_is_carried_cm-1": {"50%": 152, "90%": 410}, "percent_of_heat_by_frequency_cm-1": {"0 to 100": 30, "100 to 200": 30, "200 to 300": 17, "300 to 400": 12, "400 to 500": 6, "500 to 600": 3, "over 600": 2}, "percent_of_heat_by_branch": {"1": 9, "2": 23, "3": 22, "4": 6, "5": 6, "6": 3, "7 to 42": 31}, "modes_that_carry_the_most_heat": [{"branch": 3, "at": "q = (0, 1/5, 0)", "equivalent_wavevectors": 2, "frequency_cm-1": 79, "speed_km_per_s": 11, "lifetime_ps": 35, "percent_of_heat": 5.1}, {"branch": 3, "at": "q = (0, 0, 1/5)", "equivalent_wavevectors": 2, "frequency_cm-1": 73, "speed_km_per_s": 10, "lifetime_ps": 26, "percent_of_heat": 3.3}, {"branch": 2, "at": "q = (0, 1/5, 1/5)", "equivalent_wavevectors": 4, "frequency_cm-1": 63, "speed_km_per_s": 6.0, "lifetime_ps": 35, "percent_of_heat": 2.7}, {"branch": 3, "at": "q = (0, 1/5, 1/5)", "equivalent_wavevectors": 4, "frequency_cm-1": 108, "speed_km_per_s": 10, "lifetime_ps": 12, "percent_of_heat": 2.7}, {"branch": 2, "at": "q = (1/13, 1/5, 1/5)", "equivalent_wavevectors": 8, "frequency_cm-1": 98, "speed_km_per_s": 6.9, "lifetime_ps": 13, "percent_of_heat": 2.6}, {"branch": 2, "at": "q = (1/13, 1/5, 0)", "equivalent_wavevectors": 4, "frequency_cm-1": 83, "speed_km_per_s": 8.1, "lifetime_ps": 15, "percent_of_heat": 2.6}, {"branch": 2, "at": "q = (0, 0, 1/5)", "equivalent_wavevectors": 2, "frequency_cm-1": 46, "speed_km_per_s": 6.3, "lifetime_ps": 46, "percent_of_heat": 2.2}, {"branch": 2, "at": "q = (0, 1/5, 0)", "equivalent_wavevectors": 2, "frequency_cm-1": 47, "speed_km_per_s": 6.4, "lifetime_ps": 41, "percent_of_heat": 2.1}], "heat_capacity_weighted_anharmonic_linewidth_percent_of_frequency": 1.6, "cubic_forces_at_classical_thermal_displacements_percent_of_harmonic": 11, "four_phonon_percent_of_heat_carrying_phonons_scattering": 9, "tunnelling_percent_of_conductivity": 5}, "measured": ["Measured on MgAl2O4 (spinel, Fd-3m): thermal conductivity 0.15 W/(cm K) (single crystal, 298 K).", "Measured on MgAl2O4 (Fd-3m): thermal conductivity 15 W/(m K) (ceramic).", "Measured on MgAl2O4 (spinel, Fd-3m): thermal conductivity 15.1 W/(m K) (ceramic).", "Measured on MgAl2O4 (spinel, Fd-3m): thermal conductivity 14.6 W/(m K) (298 K)."], "structure": {"cell": {"a": 2.775, "b": 9.17, "c": 9.372}, "sites": [["Mg", "4c", 0, 0.1113, 0.25], ["Al", "8f", 0, 0.3656, 0.0731], ["O", "4a", 0, 0, 0], ["O", "4c", 0, 0.4518, 0.25], ["O", "8f", 0, 0.2699, 0.6101]], "relaxed_in": "r²SCAN", "starting_structure": "a calculated one from the Open Quantum Materials Database"}, "ground_state": {"method": "r²SCAN", "program": "dft", "energy_above_hull_meV_per_atom": 97, "magnetic_order": "none"}, "notes_on_the_results": {"notes": ["The conductivity would be 11% higher without four-phonon scattering, and unchanged in the relaxation-time approximation.", "Our own correction for the longest sound waves, which phono3py's mesh samples poorly, gives 12% of the conductivity.", "A separate calculation of its harmonic spectrum, by frozen waves, found no imaginary mode at its own wavevectors.", "The remaining notes are on the crystal's structure and ground state.", "The crystal lies 97 meV per atom above another structure of this formula, a measured one (COD 9005807) in space group Fd-3m."]}, "run_times": {"this_property": ["Drawing of randomly displaced supercells: 2 s on 4 vCPUs (AMD EPYC).", "r²SCAN single point, 62 runs: from 7 s (70 atoms, 2×2×2 k-mesh) to 10 s (70 atoms, 10 k-points) on 16 vCPUs (AMD EPYC), summing to 8.6 min.", "r²SCAN single point, 42 runs: from 5 s (42 atoms, 2×2×2 k-mesh) to 21 s (56 atoms, 10 k-points) on 4 vCPUs, summing to 8.5 min.", "r²SCAN DFPT permittivity and Born charges with their ground state (14 atoms, 80 k-points, further k-points of its own for the field's response): 6 s on 16 vCPUs (AMD EPYC).", "phono3py and FourPhonon, phonon Boltzmann transport with three-phonon scattering and randomly sampled four-phonon processes, after a fit of force constants to given forces (14 atoms, 650 three-phonon q-points): 4.8 min on 16 vCPUs (AMD EPYC).", "Together these used 4.2 vCPU-hours."]}}